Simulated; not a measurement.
{"series": "dissociative adsorption, as the face changes (reaction: In(CH₃)₃(g) → In(CH₃)₂* + CH₃*; crystal: GaAs; cover of the other sites: none)", "what_changes": "the face", "about": "These values are gathered from the members' own records, and the series may have further members that aren't given here. A pair of members is compared in the methods that have both. The methods disagree on it if two put it in opposite orders, each by more than any stated margin, and it's otherwise too close to tell if one is within that margin. Signs are counted likewise. A percentage is null where the mean size is within the margin. Agreement between methods doesn't show that they're right.", "quantities": [{"quantity": "the barrier from the lowest earlier minimum on the surface to the saddle, in eV", "methods_and_checks": ["Plane-wave PAW DFT on slabs in the DFT code, with no zero-point terms. A learned potential proposed the structures, r²SCAN+rVV10 converged them, and any other method is a single point on those. This sort of step missed our check against measurements. Against 3 measured activation energies of hydrides' and HCl's sticking on Si(001) and Ge(001), with zero-point terms added and the lowest of our mechanisms for each, r²SCAN+rVV10 was off by 0.33 eV on average (98% of their mean size), and too low in each. On the same structures the error was 0.26 eV (77%) in HSE06-D3(BJ), 0.21 eV (62%) in rev-vdW-DF2, 0.19 eV (57%) in RPBE. An apparent activation energy of sticking is only a rough measure of the saddle's energy from the gas. RPBE has no dispersion term, so can put a state that dispersion binds, as it does a large adsorbed molecule, far too high. The methods' agreement is therefore also counted without it."], "members": [{"member": "(001)-c(4×4)α, at the two atoms of one dimer (bare Ga and bare As)", "note": "A path with no barrier was found."}, {"member": "(001)-c(4×4)β, at the two atoms of one dimer (bare As and bare As)", "note": "Its value was withheld."}, {"member": "(001)-β2(2×4), at the two atoms of one dimer (bare As and bare As)", "r²SCAN+rVV10": 1.14, "HSE06-D3(BJ)": 1.25, "rev-vdW-DF2": 1.12, "RPBE": 1.22}, {"member": "(110), at two bonded surface atoms (bare Ga and bare As)", "note": "A path with no barrier was found."}, {"member": "(111)A-2×2, at two bonded surface atoms (bare Ga and bare As)", "note": "A path with no barrier was found."}, {"member": "(111)B-2×2, at two atoms of one trimer (bare As and bare As)", "note": "Its own record lists a doubt. ", "r²SCAN+rVV10": 1.2, "HSE06-D3(BJ)": 1.26, "rev-vdW-DF2": 1.17, "RPBE": 1.43}], "agreement": {"margin": 0.03, "all methods but RPBE": {"on_each_member's_sign": {"agree": 2, "disagree": 0}, "on_each_pair's_order": {"agree": 0, "disagree": 0, "too_close_to_tell": 1}}, "all methods": {"on_each_member's_sign": {"agree": 2, "disagree": 0}, "on_each_pair's_order": {"agree": 0, "disagree": 0, "too_close_to_tell": 1}}, "HSE06-D3(BJ) against r²SCAN+rVV10": {"on_each_member's_sign": {"agree": 2, "disagree": 0}, "on_each_pair's_order": {"agree": 0, "disagree": 0, "too_close_to_tell": 1}, "mean_difference": 0.085, "mean_absolute_difference_as_percent_of_the_mean_size": 7.3, "mean_absolute_difference_in_changes_between_members_as_percent_of_their_mean_size": 83.3}, "rev-vdW-DF2 against r²SCAN+rVV10": {"on_each_member's_sign": {"agree": 2, "disagree": 0}, "on_each_pair's_order": {"agree": 1, "disagree": 0}, "mean_difference": -0.025, "mean_absolute_difference_as_percent_of_the_mean_size": 2.1, "mean_absolute_difference_in_changes_between_members_as_percent_of_their_mean_size": 16.7}, "RPBE against r²SCAN+rVV10": {"on_each_member's_sign": {"agree": 2, "disagree": 0}, "on_each_pair's_order": {"agree": 1, "disagree": 0}, "mean_difference": 0.155, "mean_absolute_difference_as_percent_of_the_mean_size": 13.2, "mean_absolute_difference_in_changes_between_members_as_percent_of_their_mean_size": 250.0}}}, {"quantity": "the largest rise on the whole way from the reactants to the products, any desorption included, in eV", "methods_and_checks": ["Plane-wave PAW DFT on slabs in the DFT code, with no zero-point terms. A learned potential proposed the structures, r²SCAN+rVV10 converged them, and any other method is a single point on those. This sort of step missed our check against measurements. Against 3 measured activation energies of hydrides' and HCl's sticking on Si(001) and Ge(001), with zero-point terms added and the lowest of our mechanisms for each, r²SCAN+rVV10 was off by 0.33 eV on average (98% of their mean size), and too low in each. On the same structures the error was 0.26 eV (77%) in HSE06-D3(BJ), 0.21 eV (62%) in rev-vdW-DF2, 0.19 eV (57%) in RPBE. An apparent activation energy of sticking is only a rough measure of the saddle's energy from the gas. RPBE has no dispersion term, so can put a state that dispersion binds, as it does a large adsorbed molecule, far too high. The methods' agreement is therefore also counted without it."], "members": [{"member": "(001)-c(4×4)α, at the two atoms of one dimer (bare Ga and bare As)", "note": "A path with no barrier was found. The rise from the adsorbed complex is unknown."}, {"member": "(001)-c(4×4)β, at the two atoms of one dimer (bare As and bare As)", "note": "Its value was withheld."}, {"member": "(001)-β2(2×4), at the two atoms of one dimer (bare As and bare As)", "r²SCAN+rVV10": 1.14, "HSE06-D3(BJ)": 1.25, "rev-vdW-DF2": 1.12, "RPBE": 1.42}, {"member": "(110), at two bonded surface atoms (bare Ga and bare As)", "note": "A path with no barrier was found. The rise from the adsorbed complex is unknown."}, {"member": "(111)A-2×2, at two bonded surface atoms (bare Ga and bare As)", "note": "A path with no barrier was found. The rise from the adsorbed complex is unknown."}, {"member": "(111)B-2×2, at two atoms of one trimer (bare As and bare As)", "note": "Its own record lists a doubt. ", "r²SCAN+rVV10": 1.2, "HSE06-D3(BJ)": 1.26, "rev-vdW-DF2": 1.17, "RPBE": 1.7}], "agreement": {"margin": 0.03, "all methods but RPBE": {"on_each_member's_sign": {"agree": 2, "disagree": 0}, "on_each_pair's_order": {"agree": 0, "disagree": 0, "too_close_to_tell": 1}}, "all methods": {"on_each_member's_sign": {"agree": 2, "disagree": 0}, "on_each_pair's_order": {"agree": 0, "disagree": 0, "too_close_to_tell": 1}}, "HSE06-D3(BJ) against r²SCAN+rVV10": {"on_each_member's_sign": {"agree": 2, "disagree": 0}, "on_each_pair's_order": {"agree": 0, "disagree": 0, "too_close_to_tell": 1}, "mean_difference": 0.085, "mean_absolute_difference_as_percent_of_the_mean_size": 7.3, "mean_absolute_difference_in_changes_between_members_as_percent_of_their_mean_size": 83.3}, "rev-vdW-DF2 against r²SCAN+rVV10": {"on_each_member's_sign": {"agree": 2, "disagree": 0}, "on_each_pair's_order": {"agree": 1, "disagree": 0}, "mean_difference": -0.025, "mean_absolute_difference_as_percent_of_the_mean_size": 2.1, "mean_absolute_difference_in_changes_between_members_as_percent_of_their_mean_size": 16.7}, "RPBE against r²SCAN+rVV10": {"on_each_member's_sign": {"agree": 2, "disagree": 0}, "on_each_pair's_order": {"agree": 1, "disagree": 0}, "mean_difference": 0.39, "mean_absolute_difference_as_percent_of_the_mean_size": 33.3, "mean_absolute_difference_in_changes_between_members_as_percent_of_their_mean_size": 366.7}}}, {"quantity": "the saddle's energy from the gas, in eV", "methods_and_checks": ["Plane-wave PAW DFT on slabs in the DFT code, with no zero-point terms. A learned potential proposed the structures, r²SCAN+rVV10 converged them, and any other method is a single point on those. This sort of step missed our check against measurements. Against 3 measured activation energies of hydrides' and HCl's sticking on Si(001) and Ge(001), with zero-point terms added and the lowest of our mechanisms for each, r²SCAN+rVV10 was off by 0.33 eV on average (98% of their mean size), and too low in each. On the same structures the error was 0.26 eV (77%) in HSE06-D3(BJ), 0.21 eV (62%) in rev-vdW-DF2, 0.19 eV (57%) in RPBE. An apparent activation energy of sticking is only a rough measure of the saddle's energy from the gas. RPBE has no dispersion term, so can put a state that dispersion binds, as it does a large adsorbed molecule, far too high. The methods' agreement is therefore also counted without it."], "members": [{"member": "(001)-c(4×4)α, at the two atoms of one dimer (bare Ga and bare As)", "note": "A path with no barrier was found."}, {"member": "(001)-c(4×4)β, at the two atoms of one dimer (bare As and bare As)", "note": "Its value was withheld."}, {"member": "(001)-β2(2×4), at the two atoms of one dimer (bare As and bare As)", "r²SCAN+rVV10": 0.43, "HSE06-D3(BJ)": 0.39, "rev-vdW-DF2": 0.54, "RPBE": 1.42}, {"member": "(110), at two bonded surface atoms (bare Ga and bare As)", "note": "A path with no barrier was found."}, {"member": "(111)A-2×2, at two bonded surface atoms (bare Ga and bare As)", "note": "A path with no barrier was found."}, {"member": "(111)B-2×2, at two atoms of one trimer (bare As and bare As)", "note": "Its own record lists a doubt. ", "r²SCAN+rVV10": 0.61, "HSE06-D3(BJ)": 0.5, "rev-vdW-DF2": 0.67, "RPBE": 1.7}], "agreement": {"margin": 0.03, "all methods but RPBE": {"on_each_member's_sign": {"agree": 2, "disagree": 0}, "on_each_pair's_order": {"agree": 1, "disagree": 0}}, "all methods": {"on_each_member's_sign": {"agree": 2, "disagree": 0}, "on_each_pair's_order": {"agree": 1, "disagree": 0}}, "HSE06-D3(BJ) against r²SCAN+rVV10": {"on_each_member's_sign": {"agree": 2, "disagree": 0}, "on_each_pair's_order": {"agree": 1, "disagree": 0}, "mean_difference": -0.075, "mean_absolute_difference_as_percent_of_the_mean_size": 14.4, "mean_absolute_difference_in_changes_between_members_as_percent_of_their_mean_size": 38.9}, "rev-vdW-DF2 against r²SCAN+rVV10": {"on_each_member's_sign": {"agree": 2, "disagree": 0}, "on_each_pair's_order": {"agree": 1, "disagree": 0}, "mean_difference": 0.085, "mean_absolute_difference_as_percent_of_the_mean_size": 16.3, "mean_absolute_difference_in_changes_between_members_as_percent_of_their_mean_size": 27.8}, "RPBE against r²SCAN+rVV10": {"on_each_member's_sign": {"agree": 2, "disagree": 0}, "on_each_pair's_order": {"agree": 1, "disagree": 0}, "mean_difference": 1.04, "mean_absolute_difference_as_percent_of_the_mean_size": 200.0, "mean_absolute_difference_in_changes_between_members_as_percent_of_their_mean_size": 55.6}}}, {"quantity": "the adsorption energy, in eV", "methods_and_checks": ["Plane-wave PAW DFT on slabs in the DFT code, with no zero-point terms. A learned potential proposed the structures, r²SCAN+rVV10 converged them, and any other method is a single point on those. This sort of step missed our check against measurements. Against 3 measured activation energies of hydrides' and HCl's sticking on Si(001) and Ge(001), with zero-point terms added and the lowest of our mechanisms for each, r²SCAN+rVV10 was off by 0.33 eV on average (98% of their mean size), and too low in each. On the same structures the error was 0.26 eV (77%) in HSE06-D3(BJ), 0.21 eV (62%) in rev-vdW-DF2, 0.19 eV (57%) in RPBE. An apparent activation energy of sticking is only a rough measure of the saddle's energy from the gas. RPBE has no dispersion term, so can put a state that dispersion binds, as it does a large adsorbed molecule, far too high. The methods' agreement is therefore also counted without it."], "members": [{"member": "(001)-c(4×4)α, at the two atoms of one dimer (bare Ga and bare As)", "note": "Its own record lists a doubt. A deeper minimum, in which a bond had already parted, isn't counted.", "r²SCAN+rVV10": -0.59, "HSE06-D3(BJ)": -0.76, "rev-vdW-DF2": -0.5, "RPBE": 0.14}, {"member": "(001)-c(4×4)β, at the two atoms of one dimer (bare As and bare As)", "note": "In its lowest product a fragment is also bonded to a further atom of the surface, and other members may have missed such a form.", "r²SCAN+rVV10": -0.61, "HSE06-D3(BJ)": -0.78, "rev-vdW-DF2": -0.52, "RPBE": 0.2}, {"member": "(001)-β2(2×4), at the two atoms of one dimer (bare As and bare As)", "r²SCAN+rVV10": -0.71, "HSE06-D3(BJ)": -0.86, "rev-vdW-DF2": -0.58, "RPBE": 0.21}, {"member": "(110), at two bonded surface atoms (bare Ga and bare As)", "note": "Its own record lists a doubt. A deeper minimum, in which a bond had already parted, isn't counted.", "r²SCAN+rVV10": -1.16, "HSE06-D3(BJ)": -1.32, "rev-vdW-DF2": -0.87, "RPBE": 0.17, "ωB97M-V": -1.11}, {"member": "(111)A-2×2, at two bonded surface atoms (bare Ga and bare As)", "r²SCAN+rVV10": -0.79, "HSE06-D3(BJ)": -0.96, "rev-vdW-DF2": -0.61, "RPBE": 0.23, "ωB97M-V": -0.85}, {"member": "(111)B-2×2, at two atoms of one trimer (bare As and bare As)", "note": "Its own record lists a doubt. ", "r²SCAN+rVV10": -0.59, "HSE06-D3(BJ)": -0.77, "rev-vdW-DF2": -0.5, "RPBE": 0.27}], "agreement": {"margin": 0.03, "all methods but RPBE": {"on_each_member's_sign": {"agree": 6, "disagree": 0}, "on_each_pair's_order": {"agree": 11, "disagree": 0, "too_close_to_tell": 4}}, "all methods": {"on_each_member's_sign": {"agree": 0, "disagree": 6}, "on_each_pair's_order": {"agree": 5, "disagree": 2, "too_close_to_tell": 8}}, "HSE06-D3(BJ) against r²SCAN+rVV10": {"on_each_member's_sign": {"agree": 6, "disagree": 0}, "on_each_pair's_order": {"agree": 12, "disagree": 0, "too_close_to_tell": 3}, "mean_difference": -0.167, "mean_absolute_difference_as_percent_of_the_mean_size": 22.5, "mean_absolute_difference_in_changes_between_members_as_percent_of_their_mean_size": 5.1}, "rev-vdW-DF2 against r²SCAN+rVV10": {"on_each_member's_sign": {"agree": 6, "disagree": 0}, "on_each_pair's_order": {"agree": 11, "disagree": 0, "too_close_to_tell": 4}, "mean_difference": 0.145, "mean_absolute_difference_as_percent_of_the_mean_size": 19.6, "mean_absolute_difference_in_changes_between_members_as_percent_of_their_mean_size": 36.9}, "ωB97M-V against r²SCAN+rVV10": {"on_each_member's_sign": {"agree": 2, "disagree": 0}, "on_each_pair's_order": {"agree": 1, "disagree": 0}, "mean_difference": -0.005, "mean_absolute_difference_as_percent_of_the_mean_size": 5.6, "mean_absolute_difference_in_changes_between_members_as_percent_of_their_mean_size": 29.7}, "RPBE against r²SCAN+rVV10": {"on_each_member's_sign": {"agree": 0, "disagree": 6}, "on_each_pair's_order": {"agree": 5, "disagree": 2, "too_close_to_tell": 8}, "mean_difference": 0.945, "mean_absolute_difference_as_percent_of_the_mean_size": 127.4, "mean_absolute_difference_in_changes_between_members_as_percent_of_their_mean_size": 103.9}}}, {"quantity": "the reaction energy, in eV", "methods_and_checks": ["Plane-wave PAW DFT on slabs in the DFT code, with no zero-point terms. A learned potential proposed the structures, r²SCAN+rVV10 converged them, and any other method is a single point on those. This sort of step missed our check against measurements. Against 3 measured activation energies of hydrides' and HCl's sticking on Si(001) and Ge(001), with zero-point terms added and the lowest of our mechanisms for each, r²SCAN+rVV10 was off by 0.33 eV on average (98% of their mean size), and too low in each. On the same structures the error was 0.26 eV (77%) in HSE06-D3(BJ), 0.21 eV (62%) in rev-vdW-DF2, 0.19 eV (57%) in RPBE. An apparent activation energy of sticking is only a rough measure of the saddle's energy from the gas. RPBE has no dispersion term, so can put a state that dispersion binds, as it does a large adsorbed molecule, far too high. The methods' agreement is therefore also counted without it."], "members": [{"member": "(001)-c(4×4)α, at the two atoms of one dimer (bare Ga and bare As)", "note": "Its own record lists a doubt. A deeper minimum, in which a bond had already parted, isn't counted.", "r²SCAN+rVV10": -1.88, "HSE06-D3(BJ)": -2.08, "rev-vdW-DF2": -1.58, "RPBE": -0.67}, {"member": "(001)-c(4×4)β, at the two atoms of one dimer (bare As and bare As)", "note": "In its lowest product a fragment is also bonded to a further atom of the surface, and other members may have missed such a form.", "r²SCAN+rVV10": -1.61, "HSE06-D3(BJ)": -1.88, "rev-vdW-DF2": -1.28, "RPBE": -0.19}, {"member": "(001)-β2(2×4), at the two atoms of one dimer (bare As and bare As)", "r²SCAN+rVV10": -1.55, "HSE06-D3(BJ)": -1.75, "rev-vdW-DF2": -1.24, "RPBE": -0.37}, {"member": "(110), at two bonded surface atoms (bare Ga and bare As)", "note": "Its own record lists a doubt. A deeper minimum, in which a bond had already parted, isn't counted.", "r²SCAN+rVV10": -1.81, "HSE06-D3(BJ)": -2.03, "rev-vdW-DF2": -1.49, "RPBE": -0.37, "ωB97M-V": -1.85}, {"member": "(111)A-2×2, at two bonded surface atoms (bare Ga and bare As)", "r²SCAN+rVV10": -1.67, "HSE06-D3(BJ)": -1.86, "rev-vdW-DF2": -1.26, "RPBE": -0.31, "ωB97M-V": -1.63}, {"member": "(111)B-2×2, at two atoms of one trimer (bare As and bare As)", "note": "Its own record lists a doubt. ", "r²SCAN+rVV10": -1.2, "HSE06-D3(BJ)": -1.48, "rev-vdW-DF2": -0.98, "RPBE": -0.02}], "agreement": {"margin": 0.03, "all methods but RPBE": {"on_each_member's_sign": {"agree": 6, "disagree": 0}, "on_each_pair's_order": {"agree": 13, "disagree": 0, "too_close_to_tell": 2}}, "all methods": {"on_each_member's_sign": {"agree": 5, "disagree": 0, "too_close_to_tell": 1}, "on_each_pair's_order": {"agree": 11, "disagree": 2, "too_close_to_tell": 2}}, "HSE06-D3(BJ) against r²SCAN+rVV10": {"on_each_member's_sign": {"agree": 6, "disagree": 0}, "on_each_pair's_order": {"agree": 14, "disagree": 0, "too_close_to_tell": 1}, "mean_difference": -0.227, "mean_absolute_difference_as_percent_of_the_mean_size": 14.0, "mean_absolute_difference_in_changes_between_members_as_percent_of_their_mean_size": 16.0}, "rev-vdW-DF2 against r²SCAN+rVV10": {"on_each_member's_sign": {"agree": 6, "disagree": 0}, "on_each_pair's_order": {"agree": 13, "disagree": 0, "too_close_to_tell": 2}, "mean_difference": 0.315, "mean_absolute_difference_as_percent_of_the_mean_size": 19.4, "mean_absolute_difference_in_changes_between_members_as_percent_of_their_mean_size": 24.8}, "ωB97M-V against r²SCAN+rVV10": {"on_each_member's_sign": {"agree": 2, "disagree": 0}, "on_each_pair's_order": {"agree": 1, "disagree": 0}, "mean_difference": 0.0, "mean_absolute_difference_as_percent_of_the_mean_size": 2.3, "mean_absolute_difference_in_changes_between_members_as_percent_of_their_mean_size": 57.1}, "RPBE against r²SCAN+rVV10": {"on_each_member's_sign": {"agree": 5, "disagree": 0, "too_close_to_tell": 1}, "on_each_pair's_order": {"agree": 12, "disagree": 2, "too_close_to_tell": 1}, "mean_difference": 1.3, "mean_absolute_difference_as_percent_of_the_mean_size": 80.1, "mean_absolute_difference_in_changes_between_members_as_percent_of_their_mean_size": 51.2}}}]}